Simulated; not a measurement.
{"formula": "Y3PtAu2", "space_group": "P4/mmm", "property": "relaxed structure and formation energy", "method": {"name": "r²SCAN", "program": "dft", "known_error": "On alloys and other crystals with few anions or none in our tests, it missed measured formation enthalpies by 0.05 eV per atom and volumes by 1.5% on average. Its competing phases and elements may have used any of our builds. Put on one zero, their energies agreed within 0.13 meV per atom in nine of ten, but about one magnetic run in fifty ended in another state."}, "notes": ["A learned potential took the relaxation's first steps, and DFT finished it. No distortion of lower symmetry was looked for, except any that an order of spins or orbitals brings, so the crystal may be unstable against one.", "The values with spin–orbit coupling rest on a further run, with no atom moved. All the others leave it out.", "The hull is built from a list of measured and predicted phases of these elements, in the same method. Most of those were relaxed by a learned potential and then loosely by DFT, which in a few left the potential's cell as it was.", "In our tests the cohesive energies of 22 transition metals missed by 0.4 eV per atom on average, and a compound carries its elements' errors in proportion.", "The states at the Fermi level are averaged over about 0.1 eV.", "A label such as Y1 counts that element's sites, in the structure's order.", "The formation energy is relative to hcp Y (ferromagnetic in r²SCAN, unlike the real metal; the moments lower that metal by about 40 meV per Y atom), fcc Pt and fcc Au.", "Our list of phases has no other structure of this formula, so none was compared."], "values": {"formation_energy_eV_per_atom": -1.035, "energy_above_hull_meV_per_atom": 58, "cohesive_energy_eV_per_atom": 5.18, "band_gap_eV": 0.0, "states_at_fermi_level_per_eV_per_atom": 0.63, "unenhanced_sommerfeld_coefficient_mJ_per_K2_per_mol_of_atoms": 1.5, "density_g_per_cm3": 10.57, "volume_Å3_per_atom": 22.4, "magnetic_order": "none", "formation_energy_with_spin_orbit_eV_per_atom": -1.041, "band_gap_with_spin_orbit_eV": 0.0, "states_at_fermi_level_with_spin_orbit_per_eV_per_atom": 0.56, "dimensions_of_bonding": 3, "is_polar": false, "nearest_neighbours_Å": {"Y–Pt": 3.03, "Y–Au": 3.09}, "neighbours": {"Y1": "8 Au at 3.09 Å and 6 Y (4 at 3.55 and 2 at 3.65 Å)", "Y2": "4 Pt at 3.03 Å, 4 Au at 3.11 Å and 6 Y (1 at 3.39, 4 at 3.55 and 1 at 3.65 Å)", "Pt": "8 Y at 3.03 Å, 2 Au at 3.54 Å and 4 Pt at 3.55 Å", "Au": "8 Y (4 at 3.09 and 4 at 3.11 Å), 1 Pt at 3.54 Å and 5 Au (4 at 3.55 and 1 at 3.60 Å)"}, "lowest_mixture_of_other_formulas": [{"formula": "Y2PtAu", "space_group": "P2_1/m", "share_of_atoms": 0.667, "formation_energy_eV_per_atom": -1.16, "structure_is_from": "Alexandria"}, {"formula": "YAu", "space_group": "Cmcm", "share_of_atoms": 0.333, "formation_energy_eV_per_atom": -0.957, "structure_is_from": "the Materials Project"}], "energy_above_that_mixture_meV_per_atom": 58}, "structure": {"cell": {"a": 3.545, "c": 10.692}, "sites": [["Y", "1a", 0, 0, 0], ["Y", "2g", 0, 0, 0.3412], ["Pt", "1d", 0.5, 0.5, 0.5], ["Au", "2h", 0.5, 0.5, 0.1686]], "relaxed_in": "r²SCAN", "before_relaxation": {"source": "a calculated one from the Alexandria database", "space_group": "P4/mmm", "cell": {"a": 3.561, "c": 10.801}, "sites": [["Y", "1a", 0, 0, 0], ["Y", "2g", 0, 0, 0.3411], ["Pt", "1d", 0.5, 0.5, 0.5], ["Au", "2h", 0.5, 0.5, 0.168]]}}, "notes_on_the_results": {"notes": ["No lower state came from starting with parallel or opposed spins."]}, "run_times": {"relaxation_and_ground_state": ["The learned potential PET-MAD, first guess at the structure, which DFT may not use (6 atoms): 12 s on 4 vCPUs (Intel Xeon).", "r²SCAN single point, 17 runs: from 10 s (6 atoms, 256 k-points, spin-polarised, light settings) to 40 s (12 atoms, 128 k-points, spin-polarised, light settings) on 4 vCPUs, summing to 4.9 min.", "r²SCAN relaxation (6 atoms, 288 k-points, 4 steps): 15 s on 4 vCPUs (AMD EPYC).", "r²SCAN relaxation (6 atoms, 726 k-points, 4 steps): 9 s on 16 vCPUs (Intel Xeon).", "r²SCAN single point with band energies (6 atoms, 324 k-points, bands at 175 k-points): 16 s on 4 vCPUs (AMD EPYC).", "r²SCAN single point with density of states (6 atoms, 128 k-points, 1,024-point k-mesh for the density of states): 15 s on 4 vCPUs (AMD EPYC).", "r²SCAN+SOC single point with density of states (6 atoms, 128 k-points, 1,024-point k-mesh for the density of states): 14 s on 16 vCPUs (Intel Xeon).", "Together these used 29 vCPU-minutes."]}}